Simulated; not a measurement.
{"formula": "Hf2Zr3Si4", "space_group": "P2_1/c", "property": "orbital make-up of the electronic states", "method": {"name": "r²SCAN, with Löwdin's projections of the states", "program": "our DFT code", "known_error": "In our tests on 61 crystals, our DFT code and VASP agreed within 0.05 eV on a centre and 1 point on a share nine times in ten, but another choice of orbitals often changes a share by 10 to 60% of itself, and typically moves a centre by 0.1 eV, or by 0.3 for an early metal's d and 0.7 for a metal's p."}, "notes": ["Our DFT code projects the states on free atoms' orbitals, made orthogonal by Löwdin's method, and our own script averages over energy, so counts and shares are approximate.", "A shell's centre is the mean energy of the middle 80% of its filled states, over all its element's atoms, and its marks are the means around their 10% and 90% points. Its count includes its share of the bonds, so a formally empty shell has one too.", "Energies are from the Fermi level, and states are counted down to −17 eV. A shell may have gaps between its marks, so its centre is a mean and needn't be a level. Weight in a distant band can pull a mark far out, and the centre too.", "Densities of states are of both spins, and are converged to about 5%, except beside narrow peaks and in dips. Those at the Fermi level are averaged over about 0.1 eV, so beside a steep edge they take in its tail.", "The rest of the states lies in shells that aren't named, such as most elements' outer s, or in no orbital, as between the atoms. Most metals' empty p shells aren't projected on, so their neighbours' counts and shares take in part of that weight.", "These states are calculated without spin–orbit coupling, which would split Hf 5d."], "values": {"filled_shells": {"Hf 5d": {"electrons_per_atom": 3.1, "centre_eV": -2.02, "lower_mark_eV": -6.1, "upper_mark_eV": -0.3}, "Zr 4d": {"electrons_per_atom": 3.3, "centre_eV": -1.98, "lower_mark_eV": -5.9, "upper_mark_eV": -0.3}, "Si 3p": {"electrons_per_atom": 2.9, "centre_eV": -3.0, "lower_mark_eV": -5.8, "upper_mark_eV": -1.3}}, "states_at_the_fermi_level_per_eV_per_atom": 0.48, "mean_states_per_eV_per_atom_in_ranges_from_the_fermi_level": {"−1.5 to 0 eV": 0.63, "−0.3 to 0 eV": 0.61, "0 to 0.3 eV": 0.37, "0 to 1.5 eV": 0.32}, "shares_at_the_fermi_level_percent": {"Zr 4d": 50, "Hf 5d": 33, "Si 3p": 10, "the rest": 8}, "states_at_the_fermi_level_per_eV_per_atom_of_its_element": {"Hf 5d": 0.7, "Zr 4d": 0.71, "Si 3p": 0.1}}, "structure": {"cell": {"a": 7.078, "b": 7.1, "c": 6.864, "beta": 108.09}, "sites": [["Hf", "4e", 0.3065, 0.1772, 0.4265], ["Zr", "2a", 0, 0, 0], ["Zr", "4e", 0.2527, 0.6827, 0.2543], ["Si", "4e", 0.0174, 0.1243, 0.6269], ["Si", "4e", 0.4218, 0.5255, 0.6391]], "relaxed_in": "r²SCAN", "starting_structure": "a calculated one from the Alexandria database"}, "ground_state": {"method": "r²SCAN", "program": "our DFT code", "energy_above_hull_meV_per_atom": 56, "magnetic_order": "none"}, "notes_on_the_results": {"notes": ["Within 1.5 eV of the Fermi level the density of states, per eV and atom and averaged over about 0.1 eV, is highest (0.94) at −0.85 eV. It stays above half of that from −1.13 to +0.03 eV. Within 1.5 eV of the Fermi level it is lowest (0.17) at +0.75 eV."]}, "run_times": {"this_property": ["Our DFT code, r²SCAN single point with density of states (18 atoms, 180 k-points, 10×10×10 k-mesh for the density of states): 2.5 min on 16 vCPUs (Intel Xeon)."]}}